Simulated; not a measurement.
{"material": "amorphous SiO₂/largely crystalline HfO₂ with an oxide layer of 50% Ge and 50% Ti", "family": "dipole layers between amorphous silica and largely crystalline hafnia", "design": {"dopant": "Ge", "codopant": "Ti", "share": 50}, "added_cations_1e14_per_cm2": {"Ge": 3.63, "Ti": 3.63}, "method": "Learned potentials made this structure. NEP89 quenched the two films, and PET-MAD relaxed them, and then, with every mass set to 25 u, melted the middle of the stack at 5000 K, held it at 3200 K for 4.5 ps, cooled it to 1400 K in 9 ps and then to 100 K, and relaxed it. r²SCAN at 500 eV (PAW, Γ point, dipole correction) then relaxed it for up to 12 steps, towards 0.12 eV/Å. Atoms tagged 0 stayed where the potentials put them, and those tagged 2 moved as one body. The undoped stacks' and crystalline oxides' values were calculated beforehand in the DFT code, with the same PAW files. A threshold shift is the vacuum step of a blank, which is the same stack with a layer of HfO₂, less this stack's.", "check_against_measurements": "This method missed its check: for six elements, differences between mean shifts were 0.32 V off, where 0.25 was allowed and predicting no change gives 0.44. That supports a large change's direction, and not its size. The other quantities are unchecked. No measured shift was compared for Ge. Measured with Ti alone, in other stacks: about +0.25 V for 1 nm of its oxide (Maeng et al., Applied Physics Letters 96, 082905, 2010).", "limits": "There is no silicon channel, gate metal or fixed charge, and the layer was put at the interface by hand. The potentials have no explicit long-range electrostatics. PET-MAD's energies favour large dipoles more than r²SCAN's do, so it probably exaggerates differences between layers. The slab's free faces can set its gap. The melt's height is fixed by an assumed volume for each oxide, which the added thickness mostly repeats.", "note": "This is one small glass. Its step scatters from glass to glass by 0.6 to 1.2 V, depending on the layer, so only the mean of many is a prediction. A state's shares are as the DFT code divides it among the atoms, and another division would give other shares.", "zero_of_the_shifts": "The blank only adds HfO₂ to HfO₂, which should shift nothing, yet its vacuum step lies 0.26 ± 0.05 V from that of the stack with no layer, for an unknown cause. So the zero of these shifts is unsure by about that much, and those from the blank were mostly more negative than the measured ones. This layer's mean shift is negative from the blank and positive from the stack with no layer, so the calculation doesn't show which way it moves a threshold.", "threshold_shift_of_all_cells_V": {"mean": -0.12, "standard_error": 0.07, "cells": 124, "mean_from_the_stack_with_no_layer": 0.134}, "r2SCAN": {"vacuum_step_hafnia_less_silica_eV": -0.761, "slab_gap_eV": 3.022, "highest_filled_state_shares": {"Si": 0.0, "O": 0.95, "Hf": 0.05, "Ti": 0.0, "Ge": 0.0}, "lowest_empty_state_shares": {"Si": 0.0, "O": 0.2, "Hf": 0.03, "Ti": 0.75, "Ge": 0.02}, "threshold_shift_V": 0.364, "largest_force_left_eV_per_angstrom": 0.093, "dopants": {"Ge": {"effective_coordination_number": 4.4, "oxygen_bond_angstrom": 1.798, "share_of_its_oxygens_on_Si": 0.11, "share_of_its_oxygens_on_Hf": 0.67}, "Ti": {"effective_coordination_number": 4.22, "oxygen_bond_angstrom": 1.857, "share_of_its_oxygens_on_Si": 0.06, "share_of_its_oxygens_on_Hf": 0.65}}, "Si_O_Si_bridges": 45, "oxygens_on_one_Si": 6, "O_O_bonds": 0}, "structure_from_the_learned_potentials": {"cell_angstrom": [10.5, 10.5, 30.0], "elements": "Si O O Si Si Si Si O O Si Si O Si O O O O O O Si O O Si O O O O Si O Si O Si O O O O O O Si O O O Si O Si O Si Si O Si O Si Si O O Si O O O O O O O Si O Si O O O O O O O O O O Hf O O O O O O Hf Hf O Hf Hf Hf Hf O Hf O O Hf Hf Hf O O O O O O Hf Hf O O O O O O O Hf O O Hf O O O O O Hf O Hf O O O O O O O Hf O Hf O Hf Hf O O O Hf O Hf Hf Ti O O O O Ti O Ge O O O O O O O Ge Ti Ti O O Ge O O Ge", "tags": "111001111100101010001101100110101000101010111000011100101001101101110101111211211211111112111211211121221121112122111221211122121221121121112211111111111111111111111111", "positions_angstrom": [[0.517, 0.874, 13.007], [3.838, 4.227, 10.723], [3.335, 8.09, 11.627], [3.596, 3.694, 6.626], [5.059, 10.08, 8.446], [7.959, 4.6, 12.162], [2.432, 3.782, 14.79], [10.211, 10.166, 12.301], [9.29, 4.608, 13.092], [1.873, 7.451, 11.366], [6.963, 6.134, 8.213], [6.933, 4.547, 8.504], [9.987, 9.344, 10.913], [4.485, 0.013, 5.236], [6.842, 3.775, 13.016], [4.47, 0.942, 7.75], [2.095, 0.865, 12.579], [0.477, 1.61, 7.893], [4.698, 9.013, 7.298], [1.615, 8.083, 7.085], [2.404, 3.897, 13.117], [10.225, 5.792, 9.354], [4.222, 6.594, 6.579], [0.624, 4.482, 11.516], [8.065, 3.786, 10.743], [10.227, 4.294, 7.235], [6.672, 10.283, 8.612], [4.59, 9.044, 11.303], [4.342, 2.47, 12.587], [5.058, 1.201, 6.232], [0.426, 5.699, 19.809], [3.952, 9.093, 5.834], [9.922, 10.418, 9.7], [4.401, 7.62, 5.298], [2.312, 8.982, 5.876], [0.42, 6.954, 7.012], [1.221, 7.023, 12.786], [8.428, 6.353, 7.511], [4.214, 3.051, 9.648], [5.656, 6.439, 7.321], [0.818, 8.464, 10.667], [4.059, 3.789, 8.174], [3.542, 1.235, 11.884], [3.407, 1.735, 10.297], [7.231, 3.274, 9.437], [4.502, 2.638, 5.782], [7.608, 0.792, 7.714], [0.862, 3.185, 7.71], [8.03, 2.126, 8.585], [7.306, 7.509, 11.024], [3.208, 2.556, 15.456], [0.981, 5.045, 10.084], [9.959, 5.845, 7.751], [2.048, 3.235, 6.61], [8.63, 8.457, 11.043], [10.395, 0.1, 8.147], [6.92, 7.063, 9.523], [1.39, 3.783, 9.137], [3.802, 5.15, 5.978], [4.408, 9.509, 9.765], [4.467, 10.432, 12.116], [8.996, 0.065, 7.284], [0.716, 3.721, 14.678], [3.871, 4.009, 12.321], [0.916, 9.347, 7.886], [0.219, 3.838, 12.939], [5.785, 2.651, 9.832], [6.011, 8.328, 11.568], [6.688, 1.162, 6.397], [2.07, 6.215, 10.337], [2.917, 7.122, 7.494], [7.556, 6.157, 11.903], [1.272, 0.896, 20.405], [8.553, 4.514, 19.852], [7.24, 8.133, 16.932], [6.719, 0.301, 24.764], [4.598, 6.274, 14.682], [8.519, 2.929, 15.115], [8.649, 6.077, 23.124], [1.616, 3.509, 20.055], [4.338, 1.113, 18.266], [9.913, 4.037, 22.383], [5.791, 4.25, 15.634], [7.778, 2.807, 18.821], [10.004, 3.074, 16.403], [5.958, 4.09, 18.172], [2.13, 5.094, 18.681], [2.679, 8.704, 19.648], [0.096, 2.405, 21.399], [5.246, 5.877, 23.634], [8.985, 7.466, 20.906], [5.538, 2.395, 21.898], [9.406, 9.693, 19.858], [3.559, 9.469, 23.592], [5.679, 0.018, 19.834], [10.308, 6.008, 21.756], [7.585, 7.655, 22.418], [3.75, 5.336, 19.997], [0.091, 0.76, 14.604], [2.276, 7.112, 18.291], [6.631, 4.879, 24.608], [9.474, 7.026, 18.097], [0.351, 7.578, 22.888], [5.479, 9.92, 23.574], [2.649, 1.839, 19.065], [6.59, 8.528, 20.61], [7.393, 2.744, 22.675], [6.164, 6.142, 21.817], [3.888, 2.429, 20.71], [3.693, 10.302, 20.63], [1.971, 2.54, 22.509], [9.049, 1.688, 17.472], [2.723, 0.612, 22.337], [6.044, 7.948, 23.744], [8.489, 4.304, 17.413], [5.233, 6.748, 20.175], [3.763, 7.696, 21.285], [6.364, 0.333, 21.957], [4.605, 4.164, 22.611], [5.204, 9.745, 16.228], [3.492, 6.609, 24.136], [2.882, 4.117, 21.598], [3.235, 3.542, 17.995], [10.336, 0.546, 18.592], [8.527, 9.335, 23.035], [9.871, 0.869, 22.479], [3.036, 5.117, 15.41], [8.884, 2.464, 24.714], [0.409, 4.532, 17.601], [1.82, 5.703, 22.102], [4.439, 1.355, 23.16], [8.076, 8.349, 19.025], [6.42, 1.923, 20.067], [8.161, 0.993, 23.595], [4.718, 8.465, 18.772], [10.202, 9.275, 21.745], [8.285, 4.12, 23.809], [6.8, 6.54, 18.831], [6.992, 10.042, 18.446], [9.371, 1.961, 19.886], [2.442, 7.736, 22.892], [1.438, 9.667, 22.64], [4.746, 2.761, 16.876], [0.685, 8.017, 17.297], [6.668, 0.418, 16.213], [1.076, 9.101, 15.537], [1.563, 9.702, 18.318], [6.173, 7.555, 14.336], [6.593, 1.898, 17.33], [1.478, 7.563, 14.531], [1.148, 8.199, 20.643], [5.452, 8.303, 17.145], [4.602, 5.238, 13.006], [5.093, 6.607, 16.748], [9.721, 9.573, 17.168], [1.091, 1.876, 17.686], [9.395, 8.242, 14.561], [0.874, 6.611, 15.902], [10.444, 2.3, 12.563], [6.879, 3.175, 14.643], [7.735, 7.554, 15.158], [6.722, 5.417, 17.212], [5.929, 1.696, 15.0], [3.263, 7.693, 14.601], [9.799, 9.815, 15.316], [7.786, 5.87, 15.658], [8.049, 10.332, 15.271], [9.589, 5.291, 18.658]]}, "structure_after_r2SCAN": {"cell_angstrom": [10.5, 10.5, 30.0], "elements": "Si O O Si Si Si Si O O Si Si O Si O O O O O O Si O O Si O O O O Si O Si O Si O O O O O O Si O O O Si O Si O Si Si O Si O Si Si O O Si O O O O O O O Si O Si O O O O O O O O O O Hf O O O O O O Hf Hf O Hf Hf Hf Hf O Hf O O Hf Hf Hf O O O O O O Hf Hf O O O O O O O Hf O O Hf O O O O O Hf O Hf O O O O O O O Hf O Hf O Hf Hf O O O Hf O Hf Hf Ti O O O O Ti O Ge O O O O O O O Ge Ti Ti O O Ge O O Ge", "tags": "111001111100101010001101100110101000101010111000011100101001101101110101111211211211111112111211211121221121112122111221211122121221121121112211111111111111111111111111", "positions_angstrom": [[0.499, 0.96, 12.984], [3.904, 4.278, 10.714], [3.43, 8.055, 11.626], [3.596, 3.694, 6.626], [5.059, 10.08, 8.446], [7.902, 4.672, 12.115], [2.392, 3.901, 14.72], [10.235, 10.21, 12.3], [9.222, 4.697, 13.05], [1.939, 7.473, 11.366], [6.963, 6.134, 8.213], [6.933, 4.547, 8.504], [10.054, 9.368, 10.915], [4.485, 0.013, 5.236], [6.784, 3.866, 12.973], [4.47, 0.942, 7.75], [2.081, 0.982, 12.587], [0.477, 1.61, 7.893], [4.698, 9.013, 7.298], [1.615, 8.083, 7.085], [2.46, 3.958, 13.075], [10.232, 5.802, 9.351], [4.222, 6.594, 6.579], [0.619, 4.54, 11.522], [8.052, 3.813, 10.731], [10.227, 4.294, 7.235], [6.672, 10.283, 8.612], [4.621, 9.092, 11.299], [4.383, 2.516, 12.574], [5.058, 1.201, 6.232], [0.287, 5.884, 19.782], [3.952, 9.093, 5.834], [9.952, 10.435, 9.704], [4.401, 7.62, 5.298], [2.312, 8.982, 5.876], [0.42, 6.954, 7.012], [1.27, 7.07, 12.786], [8.428, 6.353, 7.511], [4.229, 3.077, 9.653], [5.656, 6.439, 7.321], [0.925, 8.542, 10.687], [4.059, 3.789, 8.174], [3.54, 1.296, 11.893], [3.399, 1.784, 10.305], [7.229, 3.272, 9.431], [4.502, 2.638, 5.782], [7.608, 0.792, 7.714], [0.862, 3.185, 7.71], [8.03, 2.126, 8.585], [7.341, 7.577, 10.979], [3.141, 2.699, 15.458], [0.991, 5.062, 10.078], [9.959, 5.845, 7.751], [2.048, 3.235, 6.61], [8.722, 8.441, 11.011], [10.395, 0.1, 8.147], [6.931, 7.105, 9.492], [1.39, 3.783, 9.137], [3.802, 5.15, 5.978], [4.387, 9.547, 9.767], [4.427, 10.465, 12.126], [8.996, 0.065, 7.284], [0.675, 3.834, 14.592], [3.925, 4.065, 12.315], [0.916, 9.347, 7.886], [0.12, 3.9, 12.907], [5.791, 2.643, 9.826], [6.095, 8.472, 11.512], [6.688, 1.162, 6.397], [2.084, 6.231, 10.332], [2.917, 7.122, 7.494], [7.506, 6.221, 11.86], [1.129, 1.091, 20.378], [8.437, 4.657, 19.826], [7.11, 8.354, 16.933], [6.567, 0.481, 24.736], [4.568, 6.384, 14.66], [8.442, 3.109, 15.104], [8.497, 6.257, 23.096], [1.467, 3.694, 20.026], [4.217, 1.31, 18.268], [9.761, 4.217, 22.354], [5.718, 4.41, 15.608], [7.653, 2.943, 18.786], [9.934, 3.219, 16.383], [5.812, 4.254, 18.151], [1.997, 5.27, 18.662], [2.539, 8.87, 19.623], [-0.063, 2.589, 21.364], [5.094, 6.057, 23.605], [8.835, 7.637, 20.883], [5.38, 2.588, 21.873], [9.314, 9.84, 19.821], [3.407, 9.648, 23.564], [5.539, 0.207, 19.814], [10.155, 6.188, 21.73], [7.433, 7.835, 22.389], [3.598, 5.508, 19.986], [0.04, 0.886, 14.574], [2.138, 7.29, 18.28], [6.479, 5.058, 24.579], [9.348, 7.203, 18.064], [0.199, 7.758, 22.86], [5.327, 10.1, 23.545], [2.51, 2.019, 19.045], [6.435, 8.678, 20.606], [7.241, 2.924, 22.646], [6.01, 6.308, 21.785], [3.724, 2.586, 20.701], [3.539, 10.466, 20.605], [1.819, 2.72, 22.48], [8.931, 1.861, 17.436], [2.571, 0.792, 22.308], [5.892, 8.128, 23.716], [8.349, 4.468, 17.39], [5.091, 6.92, 20.154], [3.629, 7.863, 21.261], [6.212, 0.513, 21.928], [4.453, 4.344, 22.582], [5.091, 9.949, 16.214], [3.34, 6.788, 24.107], [2.721, 4.296, 21.585], [3.099, 3.717, 17.971], [10.204, 0.701, 18.552], [8.375, 9.514, 23.007], [9.719, 1.049, 22.451], [2.961, 5.258, 15.338], [8.731, 2.644, 24.685], [0.276, 4.683, 17.58], [1.667, 5.883, 22.073], [4.287, 1.534, 23.132], [7.937, 8.517, 19.032], [6.27, 2.126, 20.042], [8.009, 1.173, 23.566], [4.598, 8.647, 18.736], [10.059, 9.46, 21.732], [8.133, 4.3, 23.78], [6.677, 6.697, 18.811], [6.914, 10.231, 18.512], [9.22, 2.101, 19.858], [2.29, 7.916, 22.863], [1.285, 9.847, 22.612], [4.629, 2.926, 16.889], [0.565, 8.178, 17.25], [6.565, 0.601, 16.101], [0.996, 9.204, 15.475], [1.432, 9.878, 18.302], [6.076, 7.743, 14.301], [6.479, 2.045, 17.275], [1.489, 7.647, 14.531], [1.021, 8.372, 20.636], [5.319, 8.483, 17.1], [4.618, 5.323, 13.001], [4.992, 6.77, 16.726], [9.634, 9.756, 17.092], [0.961, 2.039, 17.642], [9.273, 8.376, 14.531], [0.822, 6.736, 15.918], [10.378, 2.361, 12.515], [6.807, 3.341, 14.621], [7.616, 7.759, 15.16], [6.624, 5.579, 17.219], [5.866, 1.853, 14.914], [3.254, 7.84, 14.635], [9.717, 9.951, 15.251], [7.662, 6.078, 15.669], [7.972, 10.487, 15.205], [9.46, 5.461, 18.626]]}, "run_times": ["melt and quench of 2 cells with the learned potential PET-MAD, 64 runs (168 atoms): 2,103 to 5,665 s each on 4 vCPUs (AMD EPYC, Intel Xeon).", "r²SCAN relaxation, 126 runs (168 atoms): 106 to 608 s each on 16 vCPUs (AMD EPYC, Intel Xeon).", "HSE06 single point, 4 runs (168 atoms): 455 to 755 s each on 16 vCPUs (AMD EPYC)."]}